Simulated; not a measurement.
{"formula": "La2AgF8", "space_group": "C2/m", "property": "surface energy and band edges", "of": {"face": "(0 1 0)", "termination": "F, with La at 0.79 Å beneath it as cut"}, "method": {"name": "r²SCAN on a slab, with HSE06 for the band edges that are marked so", "program": "dft", "known_error": "Magnets with a gap are untested, and on ten faces of other crystals ionisation energies were on average 0.8 eV too low in r²SCAN and 0.4 eV off in HSE06, and up to 1.7 and 1.1 too low."}, "notes": ["The slab was started in the crystal's magnetic order, and no other was tried at the face.", "The band edges are the crystal's own, and leave out the face's states in the gap.", "The moments are sizes, for each element's outermost atoms, however deep those lie. Each is within a sphere whose radius is about 0.4 of its atom's shortest bond, so a change in that bond at the face changes the value by that alone.", "The cut breaks 12.4 La–F (2.55 Å) bonds per nm², for the two new faces together.", "The slab's atoms weren't shaken in DFT, so any distortion that orders the orbitals at the face may have been missed. In our tests with a U on six faces whose ions have a choice of orbitals, shaking lowered two surface energies, by 12 and 23%.", "The slab is bare and stoichiometric. A learned potential (PET-OMat) chose its cut and starting positions, from which r²SCAN relaxed it, with its middle held. A reconstruction may have been missed.", "The remaining notes are on the crystal's structure and ground state.", "r²SCAN can choose the wrong magnetic order, or give one to a crystal that really has none."], "caution": "Some of these results are doubtful; see the notes after them.", "values": {"surface_energy_J_per_m2": 0.48, "ionisation_energy_eV": 7.13, "electron_affinity_eV": 5.81, "ionisation_energy_hse06_eV": 8.28, "electron_affinity_hse06_eV": 5.23, "gap_at_face_eV": 1.08, "filled_surface_states_above_valence_top_eV": 0.23, "tensile_surface_stress_averaged_over_directions_N_per_m": 0.9, "outer_atoms_move_out_from_slab_middle_A": {"F": 0.08}, "moment_within_spheres_of_topmost_atoms_μB": {"Ag": 0.57}, "their_moment_within_spheres_in_the_crystal_μB": {"Ag": 0.58}}, "structure": {"cell": {"a": 7.556, "b": 11.326, "c": 4.42, "beta": 105.64}, "sites": [["Ag", "2a", 0, 0, 0], ["La", "4g", 0, 0.3295, 0], ["F", "4h", 0, 0.2596, 0.5], ["F", "4i", 0.3725, 0, 0.7184], ["F", "8j", 0.1872, 0.1393, 0.0702]], "relaxed_in": "r²SCAN", "starting_structure": "a calculated one from the Alexandria database", "slab": {"atoms": 66, "thickness_A": 17.0, "surface_cell": {"a": 4.42, "b": 14.56, "gamma": 91.4}}}, "ground_state": {"method": "r²SCAN", "program": "dft", "energy_above_hull_meV_per_atom": 113, "magnetic_order": "antiferromagnetic"}, "notes_on_the_results": {"notes": ["The surface stress isn't converged with thickness: a thinner slab gives 0.6 N/m.", "The remaining notes are on the crystal's structure and ground state.", "Without a U, the gap in r²SCAN of a compound with moments on an open d shell can be several times too narrow."]}, "run_times": {"this_property": ["The learned potential PET-OMat, first guess at the structure, which DFT may not use (22 atoms): 8 s on 4 vCPUs (AMD EPYC).", "The learned potential PET-OMat, screening and relaxations of candidate slabs, 4 runs: from 75 s (at most 96 atoms, 1 face) to 5.8 min (at most 96 atoms, 11 faces) on 16 vCPUs, summing to 12 min.", "r²SCAN relaxation in a fixed cell, 6 runs (spin-polarised, cell with vacuum): from 22 s (22 atoms, 12 k-points, 8 steps) to 3.4 min (110 atoms, 5 k-points, 15 steps) on 16 vCPUs, summing to 8.9 min.", "r²SCAN single point, 13 runs (spin-polarised): from 10 s (22 atoms, 30 k-points) to 4.0 min (110 atoms, 14 k-points, cell with vacuum) on 16 vCPUs, summing to 11 min.", "r²SCAN single point with band energies, 4 runs (spin-polarised): from 6 s (22 atoms, 24 k-points, bands at 1 k-point) to 7.8 min (110 atoms, 14 k-points, bands at 16 k-points, cell with vacuum) on 16 vCPUs, summing to 13 min.", "HSE06 single point with band energies (22 atoms, 24 k-points, bands at 4 k-points, spin-polarised): 1.8 min on 16 vCPUs (AMD EPYC).", "HSE06 single point, 2 runs (spin-polarised, cell with vacuum): 1.9 min (22 atoms, 12 k-points) and 3.6 min (44 atoms, 3 k-points) on 16 vCPUs (Intel Xeon).", "Together these used 14 vCPU-hours.", "These runs were for 3 cuts of its faces together."]}}